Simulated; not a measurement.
{"step": "WF2* + H* → WF* + HF*", "face": "W(110)", "about": "Part of a network of reactions for the thermal atomic layer deposition of W on itself. The slab was cut from the crystal at rev-vdW-DF2's lattice (a = 3.172 Å), and is 6.7 Å thick, with its lowest 50% of atoms held. In rev-vdW-DF2's tests of this slab with Cl, CO and an adatom, a finer k-mesh than the energies' moved an energy of adsorption by up to 0.04 eV (2.1%), a wider cell (where the site was the same) by 0.010 eV (0.5%), and more held layers by 0.02 eV (0.8%), where the percentages are of those energies' mean size.", "method": "Plane-wave PAW DFT in our DFT code. rev-vdW-DF2 made the structures and vibrations, from starts that learned potentials proposed, and r²SCAN+rVV10, optB88-vdW and RPBE are single points on those structures. optB88-vdW is close kin to rev-vdW-DF2, so their agreement shows little, and RPBE has no dispersion, so it binds large fragments too weakly. A star marks what is adsorbed. Each fragment is alone in its cell on a clean face, where a film that grows is crowded and rough. Energies are electronic, with no zero-point energy unless they say so. The slab is W64, with its lowest 32 atoms held, in a cell of 1.14 nm² by 22.5 Å, with a dipole correction. Its k-mesh is 3×3 for structures and 3×3 for energies, which are extrapolated from a Gaussian smearing of 0.2 eV. Each energy had a search for lower electronic states. rev-vdW-DF2's also tested for a magnet, and the other methods have spin only where it found one. Wavenumbers are with the slab held still, so by the reduced mass the stretch of a bond to one of its atoms is too low, by up to about half where that atom is much the lighter. Reactants and products are each at their lowest found, and apart, from runs that aren't among those timed here. Atoms count as bonded within 1.22 times the sum of their covalent radii plus 0.1 Å, and hollows of different stacking aren't told apart.", "search": "The learned potential PET-MAD began 36 scans and 80 guesses with the bonds half made, and refined the lowest. Another learned potential climbed from 32 copies of the lowest tops. DFT tried 1 of the lowest paths, and a lower one may exist. Moves between sites and conformers are taken to be faster than the step. One calculator jumped between all these structures, which is the likely cause of any warning on its trajectory's energy.", "known_errors": ["Against 15 barriers of small molecules on Ru, Rh, Ir and NiAl, derived from measurements (three are those of functionals that match molecular beams, one of them RPBE), the mean absolute error was 0.41 eV (46% of the mean size) in rev-vdW-DF2, 0.50 (55%) in r²SCAN+rVV10, 0.35 (39%) in optB88-vdW and 0.16 (18%) in RPBE. On average rev-vdW-DF2 put the 7 from the gas 0.56 eV (77%) too low, the 5 splittings on the surface 0.29 eV (31%) too low and the 3 recombinations 0.28 eV (22%) too high. In rev-vdW-DF2, 29 differences between them of over 0.2 eV (0.87 on average) were 58% off, and 86% had the right sign. So rev-vdW-DF2 missed our pass mark (0.2 eV and 25%, with differences under 50% off and 85% right in sign). RPBE met it. Trends between faces are barely tested. No measured case had a halogen, a precursor or a large ligand, or was on Mo or a silicide.", "In all 26 whole reactions that were checked against tabulated enthalpies (of metal halides, carbonyls and RuO₄), all four methods put the way from the gaseous precursor to the film too far uphill, by a mean 1.6 to 1.9 eV a molecule (47% to 57% of the mean size). Their spread doesn't show this error, and how it's shared among the steps is unknown.", "A random 162 steps were searched again on PET-MAD alone, about three times as hard and from another seed. In rev-vdW-DF2 its top was over 0.1 eV lower (about 14% of a typical barrier) in 24, and that much higher in 11. Only 10 of the lower ones were converged saddles that lead to the products, and those were at most 0.5 eV lower.", "As a test of the program alone, VASP made r²SCAN+rVV10 single points on the same structures for 1099 steps of smaller fragments without spin. Its barriers differed from our DFT code's by a mean 0.004 eV (0.6% of their mean size), and by at most 0.03."], "outcome": "On the lowest proposed path DFT couldn't converge this step's saddle, so the barrier is only an estimate, which may be too high or too low. The top is no stationary point: DFT relaxed it with its reacting coordinates held where PET-MAD's path was highest, and with springs on any other bond within the adsorbate that was about to part. ", "reaction_energy_eV": {"rev-vdW-DF2": 1.84, "r²SCAN+rVV10": 2.04, "optB88-vdW": 1.88, "RPBE": 1.52, "range": "0.52 eV, 29% of their mean size (0.20 eV without RPBE)", "signs": "agree"}, "in_rev-vdW-DF2": {"apart": {"WF2*": "W to 4 W; F to 1 W (×2)", "H*": "H to 3 W", "WF*": "W to 4 W", "HF*": "F to 1 W"}, "at_the_top": {"bonds_to_the_slab_Å": {"W1–W(s)": [2.51, 2.53, 2.7, 2.92], "F2–W(s)": [2.27]}, "own_bonds_Å": {"W1–F3": 1.89, "F2–H4": 1.05}, "bader_charge_e": -0.34, "bader_charges_e": {"W1": 0.52, "F2": -0.71, "F3": -0.65, "H4": 0.5}, "work_function_eV": {"clean": 5.02, "with_it": 5.47}, "d_band_centre_of_the_bonded_atoms_when_clean_eV": 0.0, "largest_move_of_a_slab_atom_Å": 0.14, "wavenumbers_cm-1": "44 55 63 84 108 149 169 183 482 615 712 1985"}}, "run_times": ["a search for a fragment's poses with the learned potential PET-MAD (67 atoms): 241 s on 16 vCPUs (AMD EPYC).", "a search for a step's saddles with the learned potential PET-MAD (68 atoms): 2,299 s on 16 vCPUs (AMD EPYC).", "rev-vdW-DF2 search for a saddle and its ends in our DFT code, with the learned potential PET-MAD choosing the steps (68 atoms): 3,719 s on 16 vCPUs (AMD EPYC).", "rev-vdW-DF2 relaxation of a slab in our DFT code (64 atoms): 78 s on 16 vCPUs (Intel Xeon).", "rev-vdW-DF2 single point on a slab in our DFT code, with a search for lower electronic states, 3 runs (64 to 68 atoms): 35 to 337 s each on 16 vCPUs (AMD EPYC).", "r²SCAN+rVV10 single point on a slab in our DFT code, with a search for lower electronic states, 2 runs (64 to 68 atoms): 196 to 406 s each on 16 vCPUs (Intel Xeon).", "optB88-vdW single point on a slab in our DFT code, with a search for lower electronic states, 2 runs (64 to 68 atoms): 59 to 75 s each on 16 vCPUs (AMD EPYC, Intel Xeon).", "RPBE single point on a slab in our DFT code, with a search for lower electronic states, 2 runs (64 to 68 atoms): 36 to 41 s each on 16 vCPUs (AMD EPYC).", "searches for saddles and their ends with a learned potential, and not DFT (68 atoms): 47 s on one shared H100.", "rev-vdW-DF2 force constants of an adsorbate by finite differences in our DFT code (68 atoms): 657 s on 16 vCPUs (AMD EPYC)."]}